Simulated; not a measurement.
{"formula": "C10H22Br2N2", "space_group": "C2/c", "property": "band gap", "method": {"name": "HSE06, without phonons or spin–orbit coupling, but for the values that name the coupling", "program": "dft", "known_error": "In our tests on crystals of molecules or rare-gas atoms, HSE06's gap was 2 to 4.6 eV narrower than our G₀W₀'s and 3.8 narrower than one measured band gap, though 0.3 above one edge of absorption."}, "notes": ["Coordinates of k are in the reciprocal axes of the conventional cell."], "values": {"band_gap_eV": 6.22, "gap_type": "indirect", "valence_top_at": "zone-boundary point k = (1, 0, 0)", "conduction_bottom_at": "Γ", "least_direct_gap_eV": 6.3, "least_direct_gap_at": "Γ", "band_gap_with_spin_orbit_eV": 6.16}, "structure": {"cell": {"a": 11.428, "b": 10.609, "c": 11.473, "beta": 108.9}, "sites": [["C", "8f", 0.0114, 0.2286, 0.3196], ["C", "8f", 0.0362, 0.301, 0.953], ["C", "8f", 0.0658, 0.3487, 0.3883], ["C", "8f", 0.0852, 0.3338, 0.5256], ["C", "8f", 0.0941, 0.1849, 0.0256], ["H", "8f", 0.0022, 0.427, 0.3507], ["H", "8f", 0.0213, 0.2809, 0.8559], ["H", "8f", 0.0356, 0.1022, 0.9933], ["H", "8f", 0.0709, 0.1477, 0.3593], ["H", "8f", 0.101, 0.38, 0.9806], ["H", "8f", 0.125, 0.4198, 0.5751], ["H", "8f", 0.1519, 0.258, 0.5636], ["H", "8f", 0.1527, 0.3711, 0.3719], ["H", "8f", 0.1458, 0.1178, 0.2046], ["H", "8f", 0.1719, 0.2744, 0.1937], ["H", "8f", 0.1855, 0.1641, 0.0201], ["N", "8f", 0.1086, 0.2014, 0.1592], ["Br", "8f", 0.1843, 0.0764, 0.7671]], "relaxed_in": "r²SCAN+rVV10", "starting_structure": "a measured one from the Crystallography Open Database"}, "ground_state": {"method": "r²SCAN+rVV10", "program": "dft", "energy_above_hull_meV_per_atom": 85, "band_gap_eV": 5.37, "magnetic_order": "none"}, "notes_on_the_results": {"notes": ["The gap with spin–orbit coupling is HSE06's, less the 0.06 eV that the coupling takes from the gap in r²SCAN on this structure.", "The remaining notes are on the crystal's structure and ground state.", "Its volume ends 6% smaller than in the measured structure from which it began. The calculation leaves out thermal and zero-point expansion."]}, "run_times": {"this_property": ["HSE06 single point with band energies (72 atoms, 9 k-points, bands at 5 k-points): 23 s on 16 vCPUs (AMD EPYC).", "r²SCAN single point, 2 runs (72 atoms): 9 s (16 k-points) and 13 s (64 k-points) on 16 vCPUs.", "r²SCAN single point with band energies, 2 runs (72 atoms, 16 k-points): 8 s (bands at 11 k-points) and 17 s (bands at 53 k-points) on 16 vCPUs (AMD EPYC).", "r²SCAN+SOC single point with band energies (72 atoms, 16 k-points, with a search for the band edges over many further k-points): 23 s on 16 vCPUs (AMD EPYC).", "Together these used 25 vCPU-minutes.", "Of these, the runs added for a study of the band edges with spin–orbit coupling (methods run: r²SCAN, r²SCAN+SOC) used 19 vCPU-minutes.", "A calculation may also rest on runs that weren't added for it."]}}